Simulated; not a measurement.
{"series": "MoO(OH)* + H* → MoO* + H2O*, on the clean faces of conductors", "what_changes": "the face", "about": "These values are gathered from the members' own records, and the series may have further members that aren't given here. A pair of members is compared in the methods that have both. The methods disagree on it if two put it in opposite orders, each by more than any stated margin, and it's otherwise too close to tell if one is within that margin. Signs are counted likewise. A percentage is null where the mean size is within the margin. Agreement between methods doesn't show that they're right.", "quantities": [{"quantity": "the reaction's energy, in eV", "methods_and_checks": ["Plane-wave PAW DFT. rev-vdW-DF2 made the structures and vibrations, from starts that learned potentials proposed, and r²SCAN+rVV10, optB88-vdW and RPBE are single points on those structures. optB88-vdW is close kin to rev-vdW-DF2, so their agreement shows little, and RPBE has no dispersion, so it binds large fragments too weakly. A star marks what is adsorbed. Each fragment is alone in its cell on a clean face, where a film that grows is crowded and rough. Energies are electronic, with no zero-point energy unless they say so. Against 9 binding energies of H, O and small molecules on Ru, Rh and Ir, derived from measurements, the mean absolute error was 0.33 eV (29% of the mean size) in rev-vdW-DF2, 0.49 (43%) in r²SCAN+rVV10, 0.33 (29%) in optB88-vdW and 0.29 (25%) in RPBE. In rev-vdW-DF2, all of them were too strong. RPBE's error is mostly that of NH₃ and two alkanes, which it binds too weakly or not at all. In rev-vdW-DF2, 7 differences between them of over 0.2 eV (0.61 on average) were 25% off, and 100% had the right sign. So rev-vdW-DF2 missed our pass mark (0.2 eV and 25%, with differences under 50% off and 85% right in sign). Trends between faces are barely tested. No measured case had a halogen, a precursor or a large ligand, or was on Mo or a compound. In all 26 whole reactions that were checked against tabulated enthalpies (of metal halides, carbonyls and RuO₄), all four methods put the way from the gaseous precursor to the film too far uphill, by a mean 1.6 to 1.9 eV a molecule (47% to 57% of the mean size). Their spread doesn't show this error, and how it's shared among the steps is unknown."], "members": [{"member": "Mo(110)", "rev-vdW-DF2": 1.61, "r²SCAN+rVV10": 1.68, "optB88-vdW": 1.62, "RPBE": 1.44}, {"member": "Mo(111)", "rev-vdW-DF2": 1.44, "r²SCAN+rVV10": 1.61, "optB88-vdW": 1.48, "RPBE": 1.17}, {"member": "Mo(321)", "rev-vdW-DF2": 1.25, "r²SCAN+rVV10": 1.34, "optB88-vdW": 1.29, "RPBE": 1.1}, {"member": "Mo₃Si(110)", "rev-vdW-DF2": 0.76, "r²SCAN+rVV10": 0.79, "optB88-vdW": 0.74, "RPBE": 0.6}, {"member": "Mo₅Si₃(110)", "rev-vdW-DF2": 1.29, "r²SCAN+rVV10": 1.4, "optB88-vdW": 1.32, "RPBE": 1.02}, {"member": "hexagonal MoSi₂(10-11)", "rev-vdW-DF2": 1.45, "r²SCAN+rVV10": 1.61, "optB88-vdW": 1.51, "RPBE": 1.24}, {"member": "tetragonal MoSi₂(110)", "rev-vdW-DF2": 1.56, "r²SCAN+rVV10": 1.57, "optB88-vdW": 1.61, "RPBE": 1.39}, {"member": "tetragonal MoSi₂(112)", "rev-vdW-DF2": 1.13, "r²SCAN+rVV10": 1.21, "optB88-vdW": 1.23, "RPBE": 1.05}, {"member": "β-Mo₂N(001)", "rev-vdW-DF2": 2.01, "r²SCAN+rVV10": 2.15, "optB88-vdW": 1.97, "RPBE": 1.86}], "agreement": {"margin": 0.05, "all methods but RPBE": {"on_each_member's_sign": {"agree": 9, "disagree": 0}, "on_each_pair's_order": {"agree": 31, "disagree": 0, "too_close_to_tell": 5}}, "all methods": {"on_each_member's_sign": {"agree": 9, "disagree": 0}, "on_each_pair's_order": {"agree": 29, "disagree": 1, "too_close_to_tell": 6}}, "r²SCAN+rVV10 against rev-vdW-DF2": {"on_each_member's_sign": {"agree": 9, "disagree": 0}, "on_each_pair's_order": {"agree": 31, "disagree": 0, "too_close_to_tell": 5}, "mean_difference": 0.0956, "mean_absolute_difference_as_percent_of_the_mean_size": 6.9, "mean_absolute_difference_in_changes_between_members_as_percent_of_their_mean_size": 16.6}, "optB88-vdW against rev-vdW-DF2": {"on_each_member's_sign": {"agree": 9, "disagree": 0}, "on_each_pair's_order": {"agree": 33, "disagree": 0, "too_close_to_tell": 3}, "mean_difference": 0.03, "mean_absolute_difference_as_percent_of_the_mean_size": 3.1, "mean_absolute_difference_in_changes_between_members_as_percent_of_their_mean_size": 12.3}, "RPBE against rev-vdW-DF2": {"on_each_member's_sign": {"agree": 9, "disagree": 0}, "on_each_pair's_order": {"agree": 31, "disagree": 0, "too_close_to_tell": 5}, "mean_difference": -0.181, "mean_absolute_difference_as_percent_of_the_mean_size": 13.0, "mean_absolute_difference_in_changes_between_members_as_percent_of_their_mean_size": 17.3}}}, {"quantity": "the barrier, as the rise from the reactants to the highest of them, the top and the products, in eV", "methods_and_checks": ["Plane-wave PAW DFT. rev-vdW-DF2 made the structures and vibrations, from starts that learned potentials proposed, and r²SCAN+rVV10, optB88-vdW and RPBE are single points on those structures. optB88-vdW is close kin to rev-vdW-DF2, so their agreement shows little, and RPBE has no dispersion, so it binds large fragments too weakly. A star marks what is adsorbed. Each fragment is alone in its cell on a clean face, where a film that grows is crowded and rough. Energies are electronic, with no zero-point energy unless they say so. Against 15 barriers of small molecules on Ru, Rh, Ir and NiAl, derived from measurements (three are those of functionals that match molecular beams, one of them RPBE), the mean absolute error was 0.41 eV (46% of the mean size) in rev-vdW-DF2, 0.50 (55%) in r²SCAN+rVV10, 0.35 (39%) in optB88-vdW and 0.16 (18%) in RPBE. On average rev-vdW-DF2 put the 7 from the gas 0.56 eV (77%) too low, the 5 splittings on the surface 0.29 eV (31%) too low and the 3 recombinations 0.28 eV (22%) too high. In rev-vdW-DF2, 29 differences between them of over 0.2 eV (0.87 on average) were 58% off, and 86% had the right sign. So rev-vdW-DF2 missed our pass mark (0.2 eV and 25%, with differences under 50% off and 85% right in sign). RPBE met it. Trends between faces are barely tested. No measured case had a halogen, a precursor or a large ligand, or was on Mo or a silicide. In all 26 whole reactions that were checked against tabulated enthalpies (of metal halides, carbonyls and RuO₄), all four methods put the way from the gaseous precursor to the film too far uphill, by a mean 1.6 to 1.9 eV a molecule (47% to 57% of the mean size). Their spread doesn't show this error, and how it's shared among the steps is unknown."], "members": [{"member": "Mo(110)", "rev-vdW-DF2": 1.88, "r²SCAN+rVV10": 1.96, "optB88-vdW": 1.9, "RPBE": 1.79}, {"member": "Mo(111)", "rev-vdW-DF2": 1.94, "r²SCAN+rVV10": 2.14, "optB88-vdW": 2.0, "RPBE": 2.03}, {"member": "Mo(321)", "note": "On the lowest proposed path DFT couldn't converge this step's saddle, so the barrier is only an estimate, which may be too high or too low. ", "rev-vdW-DF2": 1.37, "r²SCAN+rVV10": 1.45, "optB88-vdW": 1.42, "RPBE": 1.32}, {"member": "Mo₃Si(110)", "rev-vdW-DF2": 1.11, "r²SCAN+rVV10": 1.19, "optB88-vdW": 1.1, "RPBE": 0.98}, {"member": "Mo₅Si₃(110)", "rev-vdW-DF2": 1.87, "r²SCAN+rVV10": 2.02, "optB88-vdW": 1.88, "RPBE": 1.98}, {"member": "hexagonal MoSi₂(10-11)", "rev-vdW-DF2": 1.98, "r²SCAN+rVV10": 2.13, "optB88-vdW": 2.07, "RPBE": 1.91}, {"member": "tetragonal MoSi₂(110)", "rev-vdW-DF2": 1.91, "r²SCAN+rVV10": 1.94, "optB88-vdW": 1.94, "RPBE": 1.67}, {"member": "tetragonal MoSi₂(112)", "rev-vdW-DF2": 1.52, "r²SCAN+rVV10": 1.67, "optB88-vdW": 1.62, "RPBE": 1.65}, {"member": "β-Mo₂N(001)", "note": "The top had the program's warning on its electronic state: density in vacuum. ", "rev-vdW-DF2": 2.28, "r²SCAN+rVV10": 2.37, "optB88-vdW": 2.29, "RPBE": 2.26}], "agreement": {"margin": 0.05, "all methods but RPBE": {"on_each_member's_sign": {"agree": 9, "disagree": 0}, "on_each_pair's_order": {"agree": 31, "disagree": 1, "too_close_to_tell": 4}}, "all methods": {"on_each_member's_sign": {"agree": 9, "disagree": 0}, "on_each_pair's_order": {"agree": 28, "disagree": 3, "too_close_to_tell": 5}}, "r²SCAN+rVV10 against rev-vdW-DF2": {"on_each_member's_sign": {"agree": 9, "disagree": 0}, "on_each_pair's_order": {"agree": 31, "disagree": 0, "too_close_to_tell": 5}, "mean_difference": 0.112, "mean_absolute_difference_as_percent_of_the_mean_size": 6.4, "mean_absolute_difference_in_changes_between_members_as_percent_of_their_mean_size": 14.9}, "optB88-vdW against rev-vdW-DF2": {"on_each_member's_sign": {"agree": 9, "disagree": 0}, "on_each_pair's_order": {"agree": 31, "disagree": 0, "too_close_to_tell": 5}, "mean_difference": 0.04, "mean_absolute_difference_as_percent_of_the_mean_size": 2.4, "mean_absolute_difference_in_changes_between_members_as_percent_of_their_mean_size": 11.0}, "RPBE against rev-vdW-DF2": {"on_each_member's_sign": {"agree": 9, "disagree": 0}, "on_each_pair's_order": {"agree": 28, "disagree": 1, "too_close_to_tell": 7}, "mean_difference": -0.03, "mean_absolute_difference_as_percent_of_the_mean_size": 5.9, "mean_absolute_difference_in_changes_between_members_as_percent_of_their_mean_size": 35.3}}}]}